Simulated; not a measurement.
{"formula": "LaRuIn4", "space_group": "Cmcm", "property": "orbital make-up of the electronic states", "method": {"name": "r²SCAN, with Löwdin's projections of the states", "program": "our DFT code", "known_error": "In our tests on 61 crystals, our DFT code and VASP agreed within 0.05 eV on a centre and 1 point on a share nine times in ten, but another choice of orbitals often changes a share by 10 to 60% of itself, and typically moves a centre by 0.1 eV, or by 0.3 for an early metal's d and 0.7 for a metal's p."}, "notes": ["Our DFT code projects the states on free atoms' orbitals, made orthogonal by Löwdin's method, and our own script averages over energy, so counts and shares are approximate.", "A shell's centre is the mean energy of the middle 80% of its filled states, over all its element's atoms, and its marks are the means around their 10% and 90% points. Its count includes its share of the bonds, so a formally empty shell has one too.", "Energies are from the Fermi level, and states are counted down to −12 eV, or −17 for La 5d, In 5s and In 5p. A shell may have gaps between its marks, so its centre is a mean and needn't be a level. Weight in a distant band can pull a mark far out, and the centre too.", "Densities of states are of both spins, and are converged to about 5%, except beside narrow peaks and in dips. Those at the Fermi level are averaged over about 0.1 eV, so beside a steep edge they take in its tail.", "The rest of the states lies in shells that aren't named, such as most elements' outer s, or in no orbital, as between the atoms. Most metals' empty p shells aren't projected on, so their neighbours' counts and shares take in part of that weight.", "The d shell of La is wide enough to take in part of the neighbours' states, so its weight in the filled states and at the Fermi level can be too high.", "The f shell of La is empty in the free atom, so its count is mixed in from other states, and its weight in the filled states and at the Fermi level depends much on the projection.", "These states are calculated without spin–orbit coupling, which would split In 5p."], "structure": {"cell": {"a": 4.506, "b": 17.21, "c": 7.395}, "sites": [["La", "4c", 0, 0.3761, 0.25], ["Ru", "4c", 0, 0.7281, 0.25], ["In", "4a", 0, 0, 0], ["In", "4c", 0, 0.5734, 0.25], ["In", "8f", 0, 0.1863, 0.0514]], "relaxed_in": "r²SCAN", "starting_structure": "a calculated one from the Alexandria database"}, "values": {"filled_shells": {"La 5d": {"electrons_per_atom": 2.2, "centre_eV": -2.05, "lower_mark_eV": -5.8, "upper_mark_eV": -0.3}, "La 4f": {"electrons_per_atom": 0.2, "centre_eV": -1.19, "lower_mark_eV": -3.7, "upper_mark_eV": -0.2}, "Ru 4d": {"electrons_per_atom": 7.6, "centre_eV": -1.58, "lower_mark_eV": -3.4, "upper_mark_eV": -0.5}, "In 5s": {"electrons_per_atom": 1.1, "centre_eV": -5.44, "lower_mark_eV": -8.1, "upper_mark_eV": -2.2}, "In 5p": {"electrons_per_atom": 1.9, "centre_eV": -2.79, "lower_mark_eV": -6.8, "upper_mark_eV": -0.5}}, "states_at_the_fermi_level_per_eV_per_atom": 0.47, "mean_states_per_eV_per_atom_in_ranges_from_the_fermi_level": {"−1.5 to 0 eV": 0.85, "−0.3 to 0 eV": 0.62, "0 to 0.3 eV": 0.43, "0 to 1.5 eV": 0.42}, "shares_at_the_fermi_level_percent": {"In 5p": 39, "Ru 4d": 29, "La 5d": 19, "In 5s": 6, "La 4f": 3, "the rest": 4}, "states_at_the_fermi_level_per_eV_per_atom_of_its_element": {"La 5d": 0.53, "La 4f": 0.087, "Ru 4d": 0.8, "In 5s": 0.044, "In 5p": 0.27}}, "ground_state": {"method": "r²SCAN", "program": "our DFT code", "energy_above_hull_meV_per_atom": 35, "magnetic_order": "none"}, "notes_on_the_results": {"notes": ["Within 1.5 eV of the Fermi level the density of states, per eV and atom and averaged over about 0.1 eV, is highest (1.21) at −0.90 eV. It stays above half of that from −2.73 to −0.12 eV, which reaches beyond those 1.5 eV. Within 1.5 eV of the Fermi level it is lowest (0.31) at +1.05 eV."]}, "run_times": {"this_property": ["Our DFT code, r²SCAN single point with density of states (12 atoms, 320 k-points, 2,025-point k-mesh for the density of states): 37 s on 16 vCPUs (AMD EPYC)."]}}